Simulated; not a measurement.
{"formula": "SiC", "space_group": "P3m1", "property": "relaxed structure and formation energy", "method": {"name": "r²SCAN", "program": "our DFT code", "known_error": "On alloys and other crystals with few anions or none in our tests, it missed measured formation enthalpies by 0.05 eV per atom and volumes by 1.5% on average. Its competing phases and elements may have used one too. Put on one zero, their energies agreed within 0.13 meV per atom in nine of ten, but about one magnetic run in fifty ended in another state."}, "notes": ["A learned potential took the relaxation's first steps, and DFT finished it. No distortion of lower symmetry was looked for, except any that an order of spins or orbitals brings, so the crystal may be unstable against one.", "The hull is built from a list of measured and predicted phases of these elements, in the same method. Most of those were relaxed by a learned potential and then loosely by DFT, which in a few left the potential's cell as it was.", "A label such as Si1 counts that element's sites, in the structure's order.", "The formation energy is relative to diamond Si and graphite.", "The list of phases keeps few compounds that are far from stable, so others may well be bound, and the lowest mixture would then be lower.", "The gap in r²SCAN is typically 20 to 30% too narrow, by our tests."], "caution": "Some of these results are doubtful; see the notes after them.", "structure": {"cell": {"a": 3.078, "c": 25.182}, "sites": [["Si", "1a", 0, 0, 0], ["Si", "1a", 0, 0, 0.2001], ["Si", "1a", 0, 0, 0.4001], ["Si", "1a", 0, 0, 0.6002], ["Si", "1b", "1/3", "2/3", 0.1001], ["Si", "1b", "1/3", "2/3", 0.5002], ["Si", "1b", "1/3", "2/3", 0.8001], ["Si", "1c", "2/3", "1/3", 0.3001], ["Si", "1c", "2/3", "1/3", 0.7], ["Si", "1c", "2/3", "1/3", 0.9001], ["C", "1a", 0, 0, 0.075], ["C", "1a", 0, 0, 0.275], ["C", "1a", 0, 0, 0.4751], ["C", "1a", 0, 0, 0.6752], ["C", "1b", "1/3", "2/3", 0.1753], ["C", "1b", "1/3", "2/3", 0.5754], ["C", "1b", "1/3", "2/3", 0.8753], ["C", "1c", "2/3", "1/3", 0.3753], ["C", "1c", "2/3", "1/3", 0.775], ["C", "1c", "2/3", "1/3", 0.9751]], "relaxed_in": "r²SCAN", "before_relaxation": {"source": "a measured one from the Crystallography Open Database", "space_group": "P3m1", "cell": {"a": 3.079, "c": 25.183}, "sites": [["Si", "1a", 0, 0, 0], ["Si", "1a", 0, 0, 0.2], ["Si", "1a", 0, 0, 0.4], ["Si", "1a", 0, 0, 0.6], ["Si", "1b", "1/3", "2/3", 0.1], ["Si", "1b", "1/3", "2/3", 0.5], ["Si", "1b", "1/3", "2/3", 0.8], ["Si", "1c", "2/3", "1/3", 0.3], ["Si", "1c", "2/3", "1/3", 0.7], ["Si", "1c", "2/3", "1/3", 0.9], ["C", "1a", 0, 0, 0.075], ["C", "1a", 0, 0, 0.275], ["C", "1a", 0, 0, 0.475], ["C", "1a", 0, 0, 0.675], ["C", "1b", "1/3", "2/3", 0.175], ["C", "1b", "1/3", "2/3", 0.575], ["C", "1b", "1/3", "2/3", 0.875], ["C", "1c", "2/3", "1/3", 0.375], ["C", "1c", "2/3", "1/3", 0.775], ["C", "1c", "2/3", "1/3", 0.975]]}}, "values": {"formation_energy_eV_per_atom": -0.299, "energy_above_hull_meV_per_atom": 0, "cohesive_energy_eV_per_atom": 6.44, "band_gap_eV": 2.37, "gap_is_direct": false, "least_direct_gap_eV": 3.54, "density_g_per_cm3": 3.22, "volume_Å3_per_atom": 10.33, "magnetic_order": "none", "dimensions_of_bonding": 3, "is_polar": true, "nearest_neighbours_Å": {"Si–C": 1.88}, "neighbours": {"Si1, Si2, Si3, Si4, Si5, Si6, Si7, Si8, Si9 and Si10": "4 C at 1.88 to 1.89 Å [SiC₄ tetrahedron]", "C1, C2, C3, C4, C5, C6, C7, C8, C9 and C10": "4 Si at 1.88 to 1.89 Å"}, "shortest_distances_of_other_pairs_Å": {"Si–Si": 3.08}, "lowest_mixture_of_other_formulas": [{"formula": "C", "share_of_atoms": 0.5}, {"formula": "Si", "share_of_atoms": 0.5}], "energy_above_that_mixture_meV_per_atom": -299}, "measured": ["Measured at an unlisted temperature: a = 3.079 Å and c = 25.183 Å (Ramsdell and Kohn, Acta Crystallographica 4, 111, 1951; COD 2310851). The relaxed volume is 0.1% smaller. In the measured cell, the relaxed fractional coordinates put every atom within 0.01 Å of its measured place.", "Measured on SiC (6H, P63mc): band gap 3.05 eV (298 K).", "Measured on SiC (phase not stated): band gap 2.9 eV.", "Measured on SiC (phase not stated): band gap 3.0 eV (298 K).", "Measured on SiC (phase not stated): cohesive energy 295 kcal/mol, or 6.4 eV per atom.", "Measured on SiC (phase not stated): cohesive energy 1250 kJ/mol.", "Measured on SiC (phase not stated): cohesive energy 6.34 eV per atom.", "Measured on SiC (6H, P63mc): density 3.21 g/cm³ (calculated from cell, X-ray).", "Measured on SiC (4-layer polytype, P63mc): density 3.2 g/cm³ (ceramic, sintered, mixed 4H/6H, powder with 1.69 wt% O).", "Measured on SiC (β, cubic, F-43m): formation enthalpy -0.338 eV/atom (298 K).", "Measured on SiC (F-43m): formation enthalpy -73.1 kJ/mol (give or take 0.033, at 298 K).", "Measured on SiC (phase not stated): formation enthalpy -65.3 kJ/mol (298 K, marked uncertain).", "Measured on SiC (3C, F-43m): smallest direct gap 5.8 eV (X5v-X1c critical point transition, assigned with band calculation, reflectivity).", "Measured on SiC (3C, F-43m): smallest direct gap 6.0 eV (298 K).", "Measured: volume 10.34 Å³/atom (diffraction)."], "notes_on_the_results": {"notes": ["Through its 4 C, each Si shares corners with 12 Si (Si–C–Si 109 to 110°).", "Another structure of this formula, a measured one (COD 9010158) in space group P6_3mc, is level with the crystal, and has nearly the same volume.", "Another structure of this formula is level with the crystal within the error of its estimate. The estimate rests on a stored DFT result in VASP's r²SCAN, shifted by a fit to the scale of our DFT code's r²SCAN. Only the shift depends on a structure that a learned potential relaxed.", "No moments survive from a start with parallel spins.", "The band gap is indirect, from Γ to M. The least direct gap lies at M."]}, "run_times": {"relaxation_and_ground_state": ["Our DFT code, r²SCAN single point, 2 runs (20 atoms): 11 s (64 k-points, spin-polarised) and 13 s (225 k-points) on 4 vCPUs (AMD EPYC).", "Our DFT code, r²SCAN relaxation (20 atoms, 64 k-points, 4 steps): 9 s on 4 vCPUs (AMD EPYC).", "Our DFT code, r²SCAN single point with band energies (20 atoms, 64 k-points, bands at 53 k-points): 8 s on 16 vCPUs (AMD EPYC).", "Our DFT code, r²SCAN single point with band energies, 2 runs (20 atoms, 64 k-points): 8 s (bands at 15 k-points) and 11 s (bands at 27 k-points) on 4 vCPUs (AMD EPYC).", "Together these used 5.6 vCPU-minutes."]}}